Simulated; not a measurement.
{"formula": "Na4Y3InO8", "space_group": "R-3m", "property": "relaxed structure and formation energy", "method": {"name": "r²SCAN", "program": "dft", "known_error": "On oxides and halides in our tests, it missed measured formation enthalpies by 0.07 eV per atom and volumes by 1% on average. Its competing phases and elements may have used any of our builds. Put on one zero, their energies agreed within 0.13 meV per atom in nine of ten, but about one magnetic run in fifty ended in another state."}, "notes": ["A learned potential took the relaxation's first steps, and DFT finished it. No distortion of lower symmetry was looked for, except any that an order of spins or orbitals brings, so the crystal may be unstable against one.", "The hull is built from a list of measured and predicted phases of these elements, in the same method. Most of those were relaxed by a learned potential and then loosely by DFT, which in a few left the potential's cell as it was.", "In our tests the cohesive energies of 22 transition metals missed by 0.4 eV per atom on average, and a compound carries its elements' errors in proportion.", "A label such as Na1 counts that element's sites, in the structure's order.", "The formation energy is relative to bcc Na, hcp Y (ferromagnetic in r²SCAN, unlike the real metal; the moments lower that metal by about 40 meV per Y atom), tetragonal In and O₂ molecules.", "Our list of phases has no other structure of this formula, so none was compared.", "The gap in r²SCAN is typically 20 to 30% too narrow, by our tests."], "caution": "Some of these results are doubtful; see the notes after them.", "structure": {"cell": {"a": 6.717, "c": 16.505}, "sites": [["Na", "3a", 0, 0, 0], ["Na", "9e", 0.5, 0, 0], ["Y", "9d", 0.5, 0, 0.5], ["In", "3b", 0, 0, 0.5], ["O", "6c", 0, 0, 0.2372], ["O", "18h", 0.164, 0.836, 0.5719]], "relaxed_in": "r²SCAN", "before_relaxation": {"source": "a calculated one from the Alexandria database", "space_group": "R-3m", "cell": {"a": 6.786, "c": 16.798}, "sites": [["Na", "3a", 0, 0, 0], ["Na", "9e", 0.5, 0, 0], ["Y", "9d", 0.5, 0, 0.5], ["In", "3b", 0, 0, 0.5], ["O", "6c", 0, 0, 0.2367], ["O", "18h", 0.1648, 0.8352, 0.5716]]}}, "values": {"formation_energy_eV_per_atom": -2.73, "energy_above_hull_meV_per_atom": 30, "cohesive_energy_eV_per_atom": 5.34, "band_gap_eV": 3.63, "density_g_per_cm3": 4.65, "volume_Å3_per_atom": 13.43, "magnetic_order": "none", "dimensions_of_bonding": 3, "is_polar": false, "nearest_neighbours_Å": {"In–O": 2.25, "Y–O": 2.26, "Na–O": 2.48}, "neighbours": {"Na1": "6 O at 2.52 Å [NaO₆ octahedron, angles 85 to 95°]", "Na2": "6 O (4 at 2.48 and 2 at 2.51 Å) [NaO₆ octahedron, angles 84 to 96°]", "Y": "6 O (2 at 2.26 and 4 at 2.29 Å) [YO₆ octahedron, angles 84 to 96°]", "In": "6 O at 2.25 Å [InO₆ octahedron, angles 85 to 95°]", "O1": "3 Y at 2.26 Å and 3 Na at 2.51 Å", "O2": "1 In at 2.25 Å, 2 Y at 2.29 Å and 3 Na (2 at 2.48 and 1 at 2.52 Å)"}, "shortest_distances_of_other_pairs_Å": {"Na–Na": 3.36, "Y–Y": 3.36, "Y–In": 3.36, "Na–Y": 3.37, "Na–In": 3.37}, "lowest_mixture_of_other_formulas": [{"formula": "NaYO2", "space_group": "C2/c", "share_of_atoms": 0.75, "formation_energy_eV_per_atom": -3.053, "structure_is_from": "the Materials Project"}, {"formula": "NaInO2", "space_group": "R-3m", "share_of_atoms": 0.25, "formation_energy_eV_per_atom": -1.88, "structure_is_from": "the Materials Project"}], "energy_above_that_mixture_meV_per_atom": 30}, "notes_on_the_results": {"notes": ["Through its 6 O, Na1 shares edges with 6 Na and 6 Y, and corners with 6 In. Through its 6 O, Na2 shares edges with 6 Na, 4 Y and 2 In, and corners with 6 Y. Through its 6 O, Y shares edges with 6 Na, 4 Y and 2 In, and corners with 6 Na. Through its 6 O, In shares edges with 6 Na and 6 Y, and corners with 6 Na.", "No moments survive from a start with parallel spins.", "Whether the band gap is direct is left open, since the calculated cell is nearly 4 copies of a smaller one, whose bands it folds together."]}, "run_times": {"relaxation_and_ground_state": ["The learned potential PET-MAD, first guess at the structure, which DFT may not use (16 atoms): 12 s on 4 vCPUs (Intel Xeon).", "r²SCAN single point, 2 runs (16 atoms): 6 s (50 k-points, spin-polarised) and 20 s (6×6×6 k-mesh) on 4 vCPUs.", "r²SCAN relaxation (16 atoms, 50 k-points, 5 steps): 14 s on 4 vCPUs (Intel Xeon).", "r²SCAN single point with band energies, 2 runs (16 atoms, 50 k-points): 12 s (bands at 23 k-points) and 13 s (bands at 32 k-points) on 4 vCPUs (Intel Xeon).", "Together these used 5.1 vCPU-minutes."]}}